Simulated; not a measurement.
{"formula": "TmNi2Al3", "space_group": "P6/mmm", "property": "relaxed structure and formation energy", "method": {"name": "r²SCAN", "program": "our DFT code", "known_error": "On compounds of trivalent lanthanides with 4f in the core in our tests, it missed measured volumes by 1.5% and five formation enthalpies by 0.1 eV per atom on average. Its competing phases and elements may have used one too. Put on one zero, their energies agreed within 0.13 meV per atom in nine of ten, but about one magnetic run in fifty ended in another state."}, "notes": ["A learned potential took the relaxation's first steps, and DFT finished it. No distortion of lower symmetry was looked for, except any that an order of spins or orbitals brings, so the crystal may be unstable against one.", "The hull is built from a list of measured and predicted phases of these elements, in the same method. Most of those were relaxed by a learned potential and then loosely by DFT, which in a few left the potential's cell as it was.", "The states at the Fermi level are averaged over about 0.1 eV.", "A label such as Tm1 counts that element's sites, in the structure's order.", "The formation energy is relative to hcp Tm (taken without spin, though weak 5d moments would lower it by about 25 meV per atom), ferromagnetic fcc Ni and fcc Al.", "The relaxed crystal is itself among the listed phases, one from the Materials Project.", "Tm is calculated as trivalent, with its 4f electrons held in the core, so their moment and levels are left out. Its PAW file is pslibrary's, regenerated with an added f projector that was set by agreement with VASP.", "Holding 4f in the core leaves false steps in formation energy from one lanthanide to the next. The energy above the hull mostly cancels these steps. A frozen 4f shell overstates the lanthanides' contraction. In our r²SCAN tests against measured cells, insulators' volumes were typically 2% too large with Pr or Nd and 1 to 2% too small with Dy to Tm, against 0.5% too large with Y, La or Lu."], "values": {"formation_energy_eV_per_atom": -0.699, "energy_above_hull_meV_per_atom": 0, "band_gap_eV": 0.0, "states_at_fermi_level_per_eV_per_atom": 0.35, "unenhanced_sommerfeld_coefficient_mJ_per_K2_per_mol_of_atoms": 0.83, "density_g_per_cm3": 6.62, "volume_Å3_per_atom": 15.35, "magnetic_order_without_4f_moments": "none", "dimensions_of_bonding": 3, "is_polar": false, "nearest_neighbours_Å": {"Ni–Al": 2.46, "Tm–Ni": 2.78}, "neighbours": {"Tm1": "6 Ni at 2.78 Å and 12 Al at 3.33 Å", "Tm2": "6 Ni at 3.10 Å and 12 Al (6 at 3.13 and 6 at 3.27 Å)", "Ni": "6 Al (4 at 2.46 and 2 at 2.47 Å), 3 Tm (1 at 2.78 and 2 at 3.10 Å) and 2 Ni at 2.78 Å", "Al1": "4 Ni at 2.47 Å, 4 Al at 2.70 Å and 4 Tm at 3.27 Å", "Al2": "4 Ni at 2.46 Å, 4 Al (2 at 2.65 and 2 at 2.70 Å) and 4 Tm (2 at 3.13 and 2 at 3.33 Å)"}, "lowest_mixture_of_other_formulas": [{"formula": "TmNiAl2", "space_group": "Cmcm", "share_of_atoms": 0.667, "formation_energy_eV_per_atom": -0.698, "structure_is_from": "the Materials Project"}, {"formula": "NiAl", "space_group": "Pm-3m", "share_of_atoms": 0.333, "formation_energy_eV_per_atom": -0.676, "structure_is_from": "the Materials Project"}], "energy_above_that_mixture_meV_per_atom": -8}, "structure": {"cell": {"a": 8.892, "c": 4.037}, "sites": [["Tm", "1a", 0, 0, 0], ["Tm", "2d", "1/3", "2/3", 0.5], ["Ni", "6l", 0.1807, 0.3614, 0], ["Al", "3f", 0.5, 0, 0], ["Al", "6k", 0.2981, 0, 0.5]], "relaxed_in": "r²SCAN", "before_relaxation": {"source": "a calculated one from the Materials Project", "space_group": "P6/mmm", "cell": {"a": 8.897, "c": 4.026}, "sites": [["Tm", "1a", 0, 0, 0], ["Tm", "2d", "1/3", "2/3", 0.5], ["Ni", "6l", 0.1807, 0.3614, 0], ["Al", "3f", 0.5, 0, 0], ["Al", "6k", 0.2977, 0, 0.5]]}}, "notes_on_the_results": {"notes": ["Another structure of this formula, in space group P6/mmm too but with its atoms arranged differently, lies 34 meV per atom above the crystal.", "No lower state came from starting with parallel spins."]}, "run_times": {"relaxation_and_ground_state": ["The learned potential PET-OMat, first guess at the structure, which DFT may not use (18 atoms): 12 s on 4 vCPUs (AMD EPYC).", "Our DFT code, r²SCAN single point (18 atoms, 54 k-points, spin-polarised): 3 s on one H100 GPU.", "Our DFT code, r²SCAN single point, 4 runs (18 atoms): from 12 s (144 k-points, light settings) to 34 s (432 k-points) on 4 vCPUs, summing to 97 s.", "Our DFT code, r²SCAN relaxation (18 atoms, 225 k-points, 5 steps): 32 s on 4 vCPUs (Intel Xeon 6975P-C).", "Our DFT code, r²SCAN relaxation (18 atoms, 432 k-points, 4 steps): 14 s on 16 vCPUs (Intel Xeon).", "Our DFT code, r²SCAN single point with band energies (18 atoms, 250 k-points, bands at 98 k-points): 13 s on 16 vCPUs (AMD EPYC).", "Together these used 17 vCPU-minutes and 3 s of an H100."]}}